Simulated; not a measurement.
{"title": "First ligand exchange, on β-Si₃N₄(0001) with 6.0 NH₂ and 6.0 NH per nm²: Fe(iPr-amd)₂ binds at N–H and loses iPr-amd as HiPr-amd", "sort": "first ligand exchange", "process": "Steps of this sort occur in a precursor's half-cycle of atomic layer deposition. These molecules and this surface are one of many combinations that were calculated for comparison, and need not be a working process.", "equation": "N–H* + Fe(iPr-amd)₂ → N–Fe(iPr-amd)* + HiPr-amd", "notation": "A star marks what is bound to the surface. iPr-amd is N,N'-diisopropylacetamidinato.", "surface": "β-Si₃N₄(0001) with 6.0 NH₂ and 6.0 NH per nm²", "molecules": ["Fe(iPr-amd)₂, bis(N,N'-diisopropylacetamidinato)iron", "HiPr-amd, N,N'-diisopropylacetamidine"], "series": [{"series": "on several surfaces: Fe(iPr-amd)₂ binds at X–H and loses iPr-amd as HiPr-amd", "what_changes": "the surface", "here": "β-Si₃N₄(0001) with 6.0 NH₂ and 6.0 NH per nm²"}, {"series": "on β-Si₃N₄(0001) with 6.0 NH₂ and 6.0 NH per nm²: M(iPr-amd)₂ binds at N–H and loses iPr-amd as HiPr-amd", "what_changes": "the central atom M", "here": "Fe"}, {"series": "on β-Si₃N₄(0001) with 6.0 NH₂ and 6.0 NH per nm²: FeL₂ binds at N–H and loses L as HL", "what_changes": "the ligand L", "here": "iPr-amd"}], "method": {"slab": "The slab was cut from the bulk crystal, with five atomic planes. Its lowest layers are held at the bulk's places, and their cut bonds are capped with H. Its top was annealed with the learned potential PET-MAD-S 1.6, and r²SCAN+rVV10 then chose among several forms. The cell has r²SCAN+rVV10's own lattice constants. The crystal's own narrow channels run straight through the slab, to its held back. For this record DFT relaxed all but the 60 held atoms of the slab's 159 (Si₄₅N₆₉H₄₅), in a periodic cell of 13.16 by 13.16 Å at 120° (1.50 nm²) that is 30 Å high.", "dft": "Plane-wave PAW DFT in our DFT code, with a cutoff of 510 eV (around which the plane waves fade out), the Γ point alone, Gaussian smearing of 0.01 eV and a dipole correction. Each gas is one molecule in a box, at the same cutoff. Structures were converged on r²SCAN+rVV10's own forces, to 0.03 eV/Å unless a doubt says otherwise, by our optimiser, in which a learned potential only chooses the next point. Each energy is then a single point with a search for lower electronic states, magnetic ones included. The values in HSE06-D3(BJ), rev-vdW-DF2, RPBE and ωB97M-V are such single points on r²SCAN+rVV10's structures, and not those methods' own minima or saddles. RPBE has no dispersion term, so can put a state that dispersion binds, as it does a large adsorbed molecule, far too high.", "search": "Paths were searched with the potential PET-MAD (PET-MAD-S 1.6, learned from r²SCAN without spin), with D3(BJ) added. From 18 choices of reacting atoms it relaxed 325 poses with the bonds half made, tried to climb from 34 of them to saddles, and drove the bonds from 20 other starts, and found 34 paths, repeats included. The choices were of these sorts: at an NH₂ bonded to one Si, with that group's own hydrogen; at an NH bonded to two Si, with that group's own hydrogen; at an NH₂ bonded to one Si, with the proton of a neighbour, an NH bonded to two Si; at an NH bonded to two Si, with the proton of a neighbour, an NH₂ bonded to one Si; at an NH bonded to two Si, with that group's own hydrogen, from a start that also touches an NH₂ bonded to one Si; at an NH₂ bonded to one Si, with that group's own hydrogen, from a start that also touches an NH bonded to two Si; at an NH₂ bonded to one Si, with that group's own hydrogen, from a start that also touches an NH₂ bonded to one Si. A second learned potential made 192 further searches for saddles and relaxed 200 poses of the adsorbed gas. The path that is given began as the second potential's proposal. 6 of the lowest paths were then tried in DFT. The record gives one that runs downhill from the gas if there is one, and otherwise the lowest, preferring those without side reactions. Each saddle has a negative curvature in DFT, and was followed down on both sides. A lower path, or another reaction altogether, may exist. Any barrier between the gas and the path's start wasn't searched for in DFT.", "zero_point_terms": "They are harmonic, from the vibrations of 18 atoms at and around the reacting bonds, with all the others held. Each is for r²SCAN+rVV10's own states, and needn't suit a method whose value is between others. None is given for a value whose free molecule isn't wholly among those atoms.", "warnings": "The optimiser's points go through the program's interface for dynamics, which can warn of a trajectory's energy whenever the search jumps to an unrelated structure. A real change of electronic state at a given structure shows against its single point, and is then listed as a doubt."}, "known_errors": ["This sort of step missed our check against measurements. Against 4 measured apparent activation energies, of silanes with silica's OH and of water with Al–CH₃, with zero-point terms added, r²SCAN+rVV10 was off by 0.27 eV on average (31% of their mean size), and too low in 2. On the same structures the error was 0.26 eV (30%) in HSE06-D3(BJ), 0.28 eV (33%) in rev-vdW-DF2, 0.48 eV (56%) in RPBE. Of 5 differences over 0.3 eV between those cases, r²SCAN+rVV10 had the right sign in 3, and was off by 0.45 eV (55%) on average. One reference was measured in supercritical CO₂, and one is our slope through two measured rates. No barrier of a metal precursor, or on a nitride, was checked. As a rough test of energies, one molecule's ligand exchanges in r²SCAN+rVV10 released this share of a whole cycle's measured heat, which includes the film's condensation: 72% for Al₂O₃.", "In 97 random steps of this kind, searched with one potential, a second search with twice the tries found a path more than 0.1 eV lower, or one with no barrier, in 16, where barriers averaged 0.9 eV. Three slower ones hadn't ended, and neither search can find a mechanism that wasn't among its routes.", "On our structures, mostly of non-metals, VASP's single points repeated 133 of r²SCAN+rVV10's barriers to 0.008 eV on average (1% of their mean size), and 159 reaction energies to 0.012 eV (1%). A finer k-mesh moved such values by under 0.01 eV on average (under 1%), and by 0.17 eV at most.", "Energies are electronic ones, extrapolated to no smearing, with no zero-point, thermal or entropy terms and no spin–orbit coupling. They hold for this slab and coverage, and the slab's size wasn't varied for this case."], "reacting_bonds": {"site_and_mechanism": "at an NH₂ bonded to one Si, with that group's own hydrogen, from a start that also touches an NH₂ bonded to one Si", "bonds_to_form": ["H147–N164", "Fe160–N143"], "bonds_to_break": ["N143–H147"], "pairs_that_the_search_drew_together": ["Fe160–N134"], "bonds_free_to_break_or_stay": ["Fe160–N164", "Fe160–N167"]}, "outcome": "Two saddles were found on the path. The path's largest rise is from the adsorbed complex to the products apart.", "values": [{"quantity": "barrier", "definition": "The energy of saddle 2 less that of the adsorbed complex. It's the path's largest rise from a minimum to a later saddle. The path itself starts 0.12 eV above the latter, and no barrier between those two was calculated.", "eV": {"r²SCAN+rVV10": 0.59, "HSE06-D3(BJ)": 0.55, "rev-vdW-DF2": 0.82, "RPBE": 2.09, "ωB97M-V": 0.52}, "agreement": "The slab's 4 methods with dispersion span 0.30 eV, or 51% of r²SCAN+rVV10's value.", "zero_point_term_to_add_eV": {"r²SCAN+rVV10": -0.12}}, {"quantity": "saddle's energy from the gas", "definition": "The energy of saddle 2 less that of the reactants apart. It's negative where the saddle lies below the gas's level.", "eV": {"r²SCAN+rVV10": -0.36, "HSE06-D3(BJ)": -0.47, "rev-vdW-DF2": 0.0, "RPBE": 2.65, "ωB97M-V": -0.54}, "agreement": "The slab's 4 methods with dispersion span 0.54 eV, or 150% of r²SCAN+rVV10's value. RPBE, without dispersion, has the opposite sign to r²SCAN+rVV10."}, {"quantity": "reverse barrier", "definition": "The energy of saddle 1 less that of intermediate 2. It's the largest such rise on the way back from the path's end. In rev-vdW-DF2, RPBE and ωB97M-V, another of the path's saddles or minima gives a larger value, which is the one given.", "eV": {"r²SCAN+rVV10": 0.2, "HSE06-D3(BJ)": 0.19, "rev-vdW-DF2": 0.2, "RPBE": 0.35, "ωB97M-V": 0.27}, "agreement": "The slab's 4 methods with dispersion span 0.08 eV, or 40% of r²SCAN+rVV10's value.", "zero_point_term_to_add_eV": {"r²SCAN+rVV10": -0.03}}, {"quantity": "largest rise", "definition": "Each method's own largest rise from one state to a later one, between the reactants and the products, among the states that it calculated. In r²SCAN+rVV10 it's from the adsorbed complex to the products apart.", "eV": {"r²SCAN+rVV10": 1.24, "HSE06-D3(BJ)": 1.19, "rev-vdW-DF2": 1.27, "RPBE": 2.65, "ωB97M-V": 1.25}, "agreement": "The slab's 4 methods with dispersion span 0.08 eV, or 6% of r²SCAN+rVV10's value."}, {"quantity": "adsorption energy", "definition": "The energy of the adsorbed complex less that of the reactants apart. It's negative where the gas binds, before it reacts. Only places near the reacting sites were searched.", "eV": {"r²SCAN+rVV10": -0.95, "HSE06-D3(BJ)": -1.03, "rev-vdW-DF2": -0.81, "RPBE": 0.56, "ωB97M-V": -1.06}, "agreement": "The slab's 4 methods with dispersion agree on the sign, and span 0.25 eV, or 26% of r²SCAN+rVV10's value. RPBE, without dispersion, has the opposite sign to r²SCAN+rVV10."}, {"quantity": "reaction energy", "definition": "The energy of the products apart less that of the reactants apart. It's negative where the step releases energy. The surface after was relaxed from this path's end, and may not be in its lowest form.", "eV": {"r²SCAN+rVV10": 0.3, "HSE06-D3(BJ)": 0.16, "rev-vdW-DF2": 0.45, "RPBE": 0.99, "ωB97M-V": 0.2}, "agreement": "The slab's 4 methods with dispersion agree on the sign, and span 0.29 eV, or 97% of r²SCAN+rVV10's value. RPBE, without dispersion, has the same sign as r²SCAN+rVV10."}, {"quantity": "reaction energy to the lowest product found", "definition": "The same equation's energy, to the lowest product of a separate search over sites and conformers, which a learned potential proposed and DFT relaxed. No path to that product was calculated. This case's series take this value. Its route or site, before it relaxed: at an NH bonded to two Si, with that group's own hydrogen. In it N97 is bonded to Si70, Si86 and Fe160; Fe160 is bonded to N97, N164 and N152. It's the lower of the two in r²SCAN+rVV10, but in RPBE the product of the plain reaction energy lies lower.", "eV": {"r²SCAN+rVV10": -0.04, "HSE06-D3(BJ)": -0.24, "rev-vdW-DF2": 0.23, "RPBE": 1.21, "ωB97M-V": -0.19}, "agreement": "The slab's 4 methods with dispersion disagree on the sign, and span 0.47 eV. RPBE, without dispersion, has the opposite sign to r²SCAN+rVV10."}, {"quantity": "reaction energy before anything leaves", "definition": "The energy of the path's end less that of the reactants apart.", "eV": {"r²SCAN+rVV10": -0.53, "HSE06-D3(BJ)": -0.66, "rev-vdW-DF2": -0.2, "RPBE": 2.3, "ωB97M-V": -0.81}, "agreement": "The slab's 4 methods with dispersion agree on the sign, and span 0.61 eV, or 115% of r²SCAN+rVV10's value. RPBE, without dispersion, has the opposite sign to r²SCAN+rVV10."}, {"quantity": "desorption energy of what leaves", "definition": "The energy of the products apart less that of the path's end. It includes the surface's relaxation afterwards, and no barrier to it was searched for.", "eV": {"r²SCAN+rVV10": 0.83, "HSE06-D3(BJ)": 0.82, "rev-vdW-DF2": 0.65, "RPBE": -1.31, "ωB97M-V": 1.0}, "agreement": "The slab's 4 methods with dispersion agree on the sign, and span 0.35 eV, or 42% of r²SCAN+rVV10's value. RPBE, without dispersion, has the opposite sign to r²SCAN+rVV10."}], "rate_constants": {"about": "log₁₀ of rates in s⁻¹ over one saddle at one site, by harmonic transition-state theory. Each takes its method's energies, and r²SCAN+rVV10's quantum vibrations of the atoms that the zero-point terms cover, with those under 50 cm⁻¹ raised to that. The spread is that of the methods with dispersion. It isn't the whole error, since tunnelling, other paths, anharmonic motion and the other atoms' entropy are left out. None is given where a barrier is too low for the theory, or from a molecule that the method binds by under 3kT. They haven't been checked against measurements, and aren't rates of growth or etching.", "tables": [{"of": "From the adsorbed complex over saddle 2. The molecule can desorb instead, so this doesn't rank gases by how readily they react. The products lie above this saddle, so the whole step can be far slower.", "rates": [{"celsius": 100, "log10_per_second": {"r²SCAN+rVV10": 6.3, "HSE06-D3(BJ)": 6.7, "rev-vdW-DF2": 3.2, "RPBE": null, "ωB97M-V": 7.1}, "spread_in_decades": 3.9}, {"celsius": 200, "log10_per_second": {"r²SCAN+rVV10": 7.6, "HSE06-D3(BJ)": 8.0, "rev-vdW-DF2": 5.2, "RPBE": null, "ωB97M-V": 8.3}, "spread_in_decades": 3.1}, {"celsius": 300, "log10_per_second": {"r²SCAN+rVV10": 8.5, "HSE06-D3(BJ)": 8.8, "rev-vdW-DF2": 6.5, "RPBE": null, "ωB97M-V": 9.1}, "spread_in_decades": 2.6}, {"celsius": 400, "log10_per_second": {"r²SCAN+rVV10": 9.1, "HSE06-D3(BJ)": 9.3, "rev-vdW-DF2": 7.4, "RPBE": null, "ωB97M-V": 9.6}, "spread_in_decades": 2.2}]}]}, "notes": ["Where two minima follow each other on the path, the saddle between them wasn't located. They can differ in conformation or in bonding."], "states": {"about": "All of these are r²SCAN+rVV10's, unless a key names another method. An atom's number is its place in the cell, and a bonded neighbour is any atom within about 1.3 times the sum of the covalent radii, which at a saddle can be a mere contact. Energies count from the surface before the step, with any arriving gas far away. An imaginary wavenumber is from DFT's curvature along a direction that the optimiser's model gave, so its size is a lower limit. Stiff vibrations are the harmonic ones above 1300 cm⁻¹, of the atoms around the reacting bonds alone. Atoms' moments are Hirshfeld's. A slab's gap and edges are those of the whole thin slab at its k-points, surface states and underside included, so they aren't the material's own. Where a molecule has no bound empty level, its LUMO is a state of its box. The dipole is the whole cell's, and is positive where its positive end is on top.", "in_order": [{"state": "the surface before the step", "is": "a minimum", "lengths_Å": {"N143–H147": 1.01}, "stiff_vibrations_per_cm": [1532, 1537, 3524, 3525, 3624, 3625], "bonded_neighbours_Å": {"N134": "H140 1.01, H137 1.01, Si86 1.73", "N143": "H149 1.01, H147 1.01, Si89 1.73", "H147": "N143 1.01"}, "bader_charges_e": {"N134": -1.57, "N143": -1.57, "H147": 0.36}, "gap_eV": {"r²SCAN+rVV10": 3.73, "HSE06-D3(BJ)": 4.21}, "band_edges_from_the_vacuum_eV": {"r²SCAN+rVV10": {"highest_filled": -4.25, "lowest_empty": -0.52}, "HSE06-D3(BJ)": {"highest_filled": -4.84, "lowest_empty": -0.63}}, "dipole_e_Å": 0.76}, {"state": "the arriving gas", "is": "a molecule of FeC₁₆H₃₄N₄", "lengths_Å": {"Fe160–N164": 2.03, "Fe160–N167": 2.02}, "stiff_vibrations_per_cm": [1322, 1333, 1471, 1482, 2949, 2963], "bonded_neighbours_Å": {"Fe160": "N167 2.02, N194 2.02, N191 2.03, N164 2.03", "N164": "C165 1.33, C162 1.45, Fe160 2.03", "N167": "C165 1.33, C168 1.45, Fe160 2.02"}, "bader_charges_e": {"Fe160": 1.26, "N164": -1.31, "N167": -1.31}, "moments_muB": {"molecule": 4.0, "Fe160": 3.54}, "homo_lumo_gap_eV": {"r²SCAN+rVV10": 1.51, "HSE06-D3(BJ)": 3.99}}, {"state": "the adsorbed complex", "is": "a minimum off the path, the lowest that was found with the gas whole, which may lie at another site", "energy_eV": -0.95, "lengths_Å": {"Fe160–N164": 2.03, "Fe160–N167": 2.03, "N164–H137": 2.38, "H181–H147": 2.14}, "bonded_neighbours_Å": {"H137": "N134 1.01", "H147": "N143 1.01", "Fe160": "N191 2.01, N167 2.03, N164 2.03, N194 2.03", "N164": "C165 1.34, C162 1.45, Fe160 2.03", "N167": "C165 1.33, C168 1.45, Fe160 2.03", "H181": "C168 1.10"}, "bader_charges_e": {"H137": 0.39, "H147": 0.38, "Fe160": 1.26, "N164": -1.3, "N167": -1.31, "H181": -0.03, "sum over the atoms from the gas": -0.01}, "moments_muB": {"cell": 4.0, "Fe160": 3.54}, "gap_eV": {"r²SCAN+rVV10": 1.44, "HSE06-D3(BJ)": 3.73}, "dipole_e_Å": 0.85}, {"state": "the path's start", "is": "a minimum", "energy_eV": -0.82, "lengths_Å": {"H147–N164": 2.64, "Fe160–N143": 3.77, "N143–H147": 1.01, "Fe160–N134": 4.58, "Fe160–N164": 2.09, "Fe160–N167": 2.05}}, {"state": "saddle 1", "is": "a saddle", "energy_eV": -0.42, "lengths_Å": {"H147–N164": 3.51, "Fe160–N143": 4.15, "N143–H147": 1.01, "Fe160–N134": 2.76, "Fe160–N164": 2.24, "Fe160–N167": 2.03}, "angles_deg": {"N143–H147–N164": 148, "Fe160–N164–H147": 63, "H147–N143–Fe160": 17, "N164–Fe160–N143": 81, "N167–Fe160–N143": 138}, "imaginary_wavenumber_per_cm": 27, "bonded_neighbours_Å": {"N134": "H140 1.02, H137 1.02, Si86 1.76", "N143": "H149 1.01, H147 1.01, Si89 1.72", "H147": "N143 1.01", "Fe160": "N167 2.03, N194 2.06, N191 2.20, N164 2.24", "N164": "C165 1.33, C162 1.46, Fe160 2.24", "N167": "C165 1.33, C168 1.45, Fe160 2.03"}, "bader_charges_e": {"N134": -1.53, "N143": -1.58, "H147": 0.38, "Fe160": 1.32, "N164": -1.29, "N167": -1.31}, "moments_muB": {"cell": 4.0, "Fe160": 3.62}, "gap_eV": {"r²SCAN+rVV10": 1.35, "HSE06-D3(BJ)": 3.6}, "dipole_e_Å": 0.62}, {"state": "intermediate 1", "is": "a minimum", "energy_eV": -0.55, "lengths_Å": {"H147–N164": 3.6, "Fe160–N143": 4.21, "N143–H147": 1.01, "Fe160–N134": 2.23, "Fe160–N164": 2.48, "Fe160–N167": 1.99}, "other_bonds_since_the_reactants": "Fe160–N191 parted"}, {"state": "intermediate 2", "is": "a minimum", "energy_eV": -0.62, "lengths_Å": {"H147–N164": 1.92, "Fe160–N143": 2.3, "N143–H147": 1.03, "Fe160–N134": 2.28, "Fe160–N164": 3.02, "Fe160–N167": 2.03}, "bonded_neighbours_Å": {"N134": "H140 1.02, H137 1.02, Si86 1.79, Fe160 2.28", "N143": "H149 1.01, H147 1.03, Si89 1.73, Fe160 2.30", "H147": "N143 1.03", "Fe160": "N194 2.01, N167 2.03, N134 2.28, N143 2.30", "N164": "C165 1.31, C162 1.45", "N167": "C165 1.36, C168 1.47, Fe160 2.03"}, "bader_charges_e": {"N134": -1.53, "N143": -1.63, "H147": 0.46, "Fe160": 1.29, "N164": -1.27, "N167": -1.25}, "moments_muB": {"cell": 4.0, "Fe160": 3.57}, "gap_eV": {"r²SCAN+rVV10": 1.21, "HSE06-D3(BJ)": 3.62}, "dipole_e_Å": 0.27, "other_bonds_since_the_reactants": "Fe160–N191 parted"}, {"state": "saddle 2", "is": "a saddle", "energy_eV": -0.36, "lengths_Å": {"H147–N164": 1.28, "Fe160–N143": 2.2, "N143–H147": 1.32, "Fe160–N134": 2.25, "Fe160–N164": 3.01, "Fe160–N167": 2.07}, "angles_deg": {"N143–H147–N164": 172, "Fe160–N164–H147": 49, "H147–N143–Fe160": 81, "N164–Fe160–N143": 57, "N167–Fe160–N143": 103}, "imaginary_wavenumber_per_cm": 1107, "bonded_neighbours_Å": {"N134": "H140 1.02, H137 1.02, Si86 1.79, Fe160 2.25", "N143": "H149 1.02, H147 1.32, Si89 1.72, Fe160 2.20", "H147": "N164 1.28, N143 1.32", "Fe160": "N194 2.01, N167 2.07, N143 2.20, N134 2.25", "N164": "H147 1.28, C165 1.33, C162 1.46", "N167": "C165 1.33, C168 1.47, Fe160 2.07"}, "bader_charges_e": {"N134": -1.53, "N143": -1.73, "H147": 0.52, "Fe160": 1.29, "N164": -1.28, "N167": -1.26}, "moments_muB": {"cell": 4.0, "Fe160": 3.56}, "gap_eV": {"r²SCAN+rVV10": 1.22, "HSE06-D3(BJ)": 3.54}, "dipole_e_Å": 0.56, "other_bonds_since_the_reactants": "Fe160–N191 parted"}, {"state": "the path's end", "is": "a minimum", "energy_eV": -0.53, "lengths_Å": {"H147–N164": 1.04, "Fe160–N143": 2.06, "N143–H147": 1.85, "Fe160–N134": 2.34, "Fe160–N164": 3.1, "Fe160–N167": 2.14}, "bonded_neighbours_Å": {"N134": "H137 1.01, H140 1.02, Si86 1.79, Fe160 2.34", "N143": "H149 1.02, Si89 1.70, Fe160 2.06", "H147": "N164 1.04", "Fe160": "N194 2.01, N143 2.06, N167 2.14, N134 2.34", "N164": "H147 1.04, C165 1.35, C162 1.46", "N167": "C165 1.31, C168 1.48, Fe160 2.14"}, "bader_charges_e": {"N134": -1.52, "N143": -1.77, "H147": 0.48, "Fe160": 1.29, "N164": -1.29, "N167": -1.26}, "moments_muB": {"cell": 4.0, "Fe160": 3.57}, "gap_eV": {"r²SCAN+rVV10": 1.29, "HSE06-D3(BJ)": 3.33}, "dipole_e_Å": 0.79, "other_bonds_since_the_reactants": "Fe160–N191 parted"}, {"state": "the surface after the step", "is": "a minimum", "lengths_Å": {"Fe160–N143": 1.97, "Fe160–N134": 2.29}, "stiff_vibrations_per_cm": [1568, 3486, 3551, 3561], "bonded_neighbours_Å": {"N134": "H140 1.01, H137 1.02, Si86 1.77, Fe160 2.29", "N143": "H149 1.01, Si89 1.69, Fe160 1.97", "Fe160": "N143 1.97, N191 2.05, N194 2.18, N134 2.29"}, "bader_charges_e": {"N134": -1.52, "N143": -1.77, "Fe160": 1.26}, "moments_muB": {"cell": 4.0, "Fe160": 3.54, "N143": 0.11}, "gap_eV": {"r²SCAN+rVV10": 1.75, "HSE06-D3(BJ)": 3.41}, "band_edges_from_the_vacuum_eV": {"r²SCAN+rVV10": {"highest_filled": -2.9, "lowest_empty": -1.15}, "HSE06-D3(BJ)": {"highest_filled": -4.16, "lowest_empty": -0.75}}, "dipole_e_Å": 0.64}, {"state": "the leaving gas", "is": "a molecule of C₈H₁₈N₂", "lengths_Å": {"H147–N164": 1.01}, "stiff_vibrations_per_cm": [1349, 1367, 1512, 1670, 2943, 3055, 3606], "bonded_neighbours_Å": {"H147": "N164 1.01", "N164": "H147 1.01, C165 1.37, C162 1.46", "N167": "C165 1.28, C168 1.45"}, "bader_charges_e": {"H147": 0.38, "N164": -1.21, "N167": -1.26}, "homo_lumo_gap_eV": {"r²SCAN+rVV10": 4.92, "HSE06-D3(BJ)": 5.2}}]}, "structures": {"about": "Positions in Å of the reacting groups and the atoms that hold them, with the vacuum along +z. The slab is periodic in its plane, so two bonded atoms may be printed a cell apart. The minima and saddles are r²SCAN+rVV10's.", "the path's start": "Si86 1.54 9.81 13.01; Si89 3.90 11.61 13.02; N134 2.10 9.00 14.42; H137 1.79 8.05 14.60; H140 2.11 9.56 15.26; N143 4.34 12.50 14.43; H147 3.85 12.24 15.28; H149 5.32 12.67 14.61; Fe160 3.84 11.30 17.97; C161 3.89 14.90 16.74; C162 2.57 14.40 17.31; C163 2.26 15.14 18.62; N164 2.64 12.95 17.52; C165 1.56 12.24 17.81; C166 0.16 12.78 17.85; N167 1.83 10.96 18.10; C168 0.80 10.05 18.58; C169 1.41 9.10 19.60; C170 0.15 9.27 17.44; H171 4.71 14.64 17.41; H172 3.87 15.98 16.62; H173 4.10 14.46 15.76; H174 1.78 14.63 16.58; H175 2.22 16.22 18.44; H176 1.32 14.82 19.06; H177 3.05 14.94 19.35; H178 -0.18 12.91 18.88; H179 0.09 13.75 17.35; H180 -0.54 12.10 17.36; H181 0.01 10.63 19.09; H182 0.66 8.41 19.99; H183 2.20 8.52 19.13; H184 1.85 9.66 20.43; H185 0.87 8.60 16.97; H186 -0.69 8.66 17.81; H187 -0.23 9.94 16.66; C188 4.12 7.76 16.73; C189 5.24 8.24 17.64; C190 5.23 7.49 18.97; N191 5.12 9.67 17.84; C192 6.13 10.42 18.28; C193 7.53 9.91 18.50; N194 5.78 11.68 18.52; C195 6.72 12.65 19.05; C196 7.45 13.38 17.92; C197 5.99 13.62 19.96; H198 4.17 6.68 16.58; H199 3.15 8.01 17.17; H200 4.18 8.24 15.75; H201 6.19 8.00 17.12; H202 6.05 7.81 19.62; H203 4.29 7.68 19.50; H204 5.32 6.41 18.81; H205 8.25 10.57 18.03; H206 7.76 9.88 19.56; H207 7.66 8.91 18.09; H208 7.48 12.14 19.66; H209 8.14 14.13 18.32; H210 6.73 13.88 17.27; H211 8.02 12.68 17.31; H212 5.21 14.15 19.41; H213 5.51 13.09 20.78; H214 6.68 14.36 20.38", "saddle 1": "Si86 1.54 9.82 13.05; Si89 3.90 11.63 13.01; N134 1.90 9.09 14.61; H137 1.37 8.24 14.74; H140 2.87 8.82 14.76; N143 4.34 12.50 14.42; H147 3.94 12.13 15.27; H149 5.33 12.70 14.54; Fe160 2.32 10.10 17.14; C161 2.31 14.07 16.79; C162 1.11 13.47 17.50; C163 1.04 14.01 18.93; N164 1.20 12.01 17.46; C165 0.19 11.26 17.88; C166 -1.18 11.80 18.23; N167 0.46 9.96 17.93; C168 -0.41 9.03 18.63; C169 0.43 8.17 19.56; C170 -1.20 8.18 17.64; H171 3.24 13.76 17.28; H172 2.27 15.16 16.81; H173 2.36 13.74 15.75; H174 0.21 13.82 16.96; H175 0.97 15.10 18.91; H176 0.18 13.63 19.47; H177 1.94 13.73 19.48; H178 -1.32 11.85 19.32; H179 -1.32 12.80 17.83; H180 -1.95 11.15 17.83; H181 -1.13 9.58 19.24; H182 -0.19 7.43 20.08; H183 1.20 7.64 18.99; H184 0.94 8.79 20.30; H185 -0.53 7.67 16.94; H186 -1.81 7.42 18.15; H187 -1.87 8.82 17.06; C188 2.38 6.25 16.66; C189 3.66 6.83 17.24; C190 3.86 6.30 18.66; N191 3.57 8.28 17.19; C192 4.60 9.04 17.50; C193 5.99 8.51 17.78; N194 4.33 10.36 17.55; C195 5.23 11.26 18.26; C196 5.94 12.24 17.33; C197 4.46 11.98 19.36; H198 2.38 5.16 16.74; H199 1.51 6.62 17.21; H200 2.26 6.51 15.61; H201 4.49 6.48 16.61; H202 4.79 6.64 19.10; H203 3.04 6.62 19.31; H204 3.88 5.20 18.66; H205 6.74 9.19 17.39; H206 6.17 8.40 18.85; H207 6.12 7.53 17.32; H208 6.01 10.67 18.75; H209 6.68 12.83 17.89; H210 5.24 12.94 16.88; H211 6.46 11.72 16.53; H212 3.62 12.51 18.93; H213 4.07 11.26 20.08; H214 5.10 12.69 19.88", "saddle 2": "Si86 1.58 9.83 12.99; Si89 3.88 11.63 13.05; N134 2.25 9.15 14.50; H137 1.53 8.73 15.08; H140 2.89 8.38 14.34; N143 4.19 12.15 14.66; H147 3.60 12.89 15.58; H149 5.19 12.26 14.82; Fe160 3.32 10.55 15.90; C161 4.59 15.26 16.08; C162 3.49 14.79 17.01; C163 4.01 14.80 18.45; N164 3.05 13.47 16.58; C165 2.04 12.84 17.18; C166 1.06 13.63 18.03; N167 1.85 11.54 16.96; C168 0.81 10.87 17.75; C169 1.39 10.38 19.07; C170 0.21 9.70 16.98; H171 5.47 14.62 16.17; H172 4.89 16.28 16.34; H173 4.27 15.26 15.04; H174 2.66 15.52 16.93; H175 4.31 15.80 18.74; H176 3.27 14.44 19.16; H177 4.88 14.14 18.52; H178 1.00 13.25 19.05; H179 1.31 14.69 18.07; H180 0.06 13.55 17.59; H181 -0.02 11.56 17.96; H182 0.63 9.87 19.67; H183 2.20 9.68 18.86; H184 1.80 11.20 19.66; H185 0.96 8.91 16.89; H186 -0.64 9.29 17.53; H187 -0.13 10.02 16.00; C188 1.97 6.12 16.81; C189 3.17 6.63 17.60; C190 2.88 6.53 19.10; N191 3.44 7.99 17.20; C192 4.59 8.54 17.45; C193 5.74 7.79 18.11; N194 4.79 9.83 17.05; C195 5.78 10.59 17.82; C196 6.30 11.80 17.06; C197 5.18 11.03 19.16; H198 1.79 5.05 17.02; H199 1.07 6.67 17.08; H200 2.14 6.24 15.75; H201 4.01 5.96 17.37; H202 3.73 6.87 19.70; H203 2.03 7.17 19.35; H204 2.63 5.51 19.40; H205 6.68 7.98 17.59; H206 5.88 8.11 19.15; H207 5.56 6.72 18.12; H208 6.66 9.96 18.03; H209 7.07 12.30 17.65; H210 5.49 12.51 16.89; H211 6.73 11.51 16.10; H212 4.33 11.69 18.97; H213 4.82 10.18 19.73; H214 5.91 11.58 19.77", "the path's end": "Si86 1.59 9.84 13.00; Si89 3.89 11.63 13.05; N134 2.25 9.20 14.53; H137 1.54 8.73 15.09; H140 2.94 8.47 14.39; N143 4.17 12.20 14.63; H147 3.43 13.25 15.95; H149 5.16 12.37 14.80; Fe160 3.35 10.77 15.87; C161 4.55 15.43 16.28; C162 3.45 14.99 17.23; C163 3.99 14.90 18.65; N164 2.93 13.71 16.74; C165 1.96 12.99 17.34; C166 1.01 13.73 18.24; N167 1.83 11.71 17.05; C168 0.79 10.97 17.79; C169 1.38 10.43 19.09; C170 0.23 9.83 16.97; H171 5.40 14.75 16.34; H172 4.90 16.43 16.56; H173 4.21 15.46 15.25; H174 2.65 15.75 17.19; H175 4.34 15.88 18.98; H176 3.24 14.55 19.37; H177 4.84 14.21 18.69; H178 0.96 13.30 19.24; H179 1.26 14.78 18.32; H180 0.00 13.67 17.81; H181 -0.04 11.64 18.03; H182 0.62 9.89 19.66; H183 2.20 9.75 18.86; H184 1.77 11.23 19.73; H185 0.98 9.05 16.87; H186 -0.64 9.40 17.47; H187 -0.09 10.18 15.98; C188 1.92 6.19 16.84; C189 3.12 6.70 17.62; C190 2.86 6.57 19.12; N191 3.36 8.07 17.24; C192 4.52 8.62 17.46; C193 5.69 7.88 18.08; N194 4.71 9.92 17.08; C195 5.71 10.67 17.84; C196 6.22 11.89 17.09; C197 5.14 11.10 19.19; H198 1.74 5.13 17.05; H199 1.02 6.75 17.11; H200 2.08 6.31 15.77; H201 3.97 6.04 17.36; H202 3.72 6.90 19.71; H203 2.01 7.20 19.40; H204 2.63 5.54 19.40; H205 6.61 8.08 17.53; H206 5.86 8.18 19.12; H207 5.52 6.80 18.07; H208 6.59 10.04 18.03; H209 7.00 12.39 17.68; H210 5.42 12.60 16.91; H211 6.65 11.61 16.13; H212 4.28 11.76 19.03; H213 4.78 10.24 19.76; H214 5.88 11.63 19.80"}, "run_times": ["search for the step's paths with the learned potential PET-MAD and D3(BJ) (214 atoms): 12,273 s on 16 vCPUs (AMD EPYC).", "first guesses at the step's saddles with the learned potential PET-MAD and D3(BJ) (214 atoms): 2,076 s on 16 vCPUs (AMD EPYC).", "searches for saddles and their ends with a learned potential, and not DFT, 3 runs (214 atoms): 31 to 562 s each on one shared H100.", "turning groups about their bonds, with no energies: 8 s on 4 vCPUs (AMD EPYC).", "relaxations with a learned potential, and not DFT, 2 runs (186 to 214 atoms): 47 to 79 s each on one shared H100.", "checks of the proposed structures with the learned potential PET-MAD and D3(BJ), 2 runs (214 atoms): 345 to 4,753 s each on 8 vCPUs (AMD EPYC).", "r²SCAN+rVV10 relaxation in our DFT code, with the learned potential PET-MAD choosing the steps, 12 runs (159 to 214 atoms): 35 to 4,634 s each on 16 vCPUs (AMD EPYC, Intel Xeon).", "r²SCAN+rVV10 single point in our DFT code, with a search for lower electronic states, 17 runs (159 to 214 atoms): 53 to 646 s each on 16 vCPUs (AMD EPYC, AMD EPYC 9755, Intel Xeon, Intel Xeon 6975P-C, Intel Xeon Platinum 8375C).", "r²SCAN+rVV10 relaxation of a molecule in our DFT code, with the learned potential PET-MAD choosing the steps (55 atoms): 416 s on 16 vCPUs (AMD EPYC).", "r²SCAN+rVV10 single point of a molecule in our DFT code, with a search for lower electronic states (55 atoms): 211 s on 16 vCPUs (Intel Xeon).", "r²SCAN+rVV10 search for saddles and their ends in our DFT code, with the learned potential PET-MAD choosing the steps, 3 runs (214 atoms): 9,184 to 17,061 s each on 16 vCPUs (Intel Xeon).", "search for the lowest product with the learned potential PET-MAD and D3(BJ) (214 atoms): 2,313 s on 16 vCPUs (AMD EPYC).", "r²SCAN+rVV10 relaxation of a molecule in our DFT code, with the learned potential PET-MAD choosing the steps, 2 runs (28 atoms): 88 to 98 s each on 8 vCPUs (Intel Xeon).", "r²SCAN+rVV10 single point of a molecule in our DFT code, with a search for lower electronic states, 2 runs (28 atoms): 78 to 99 s each on 8 vCPUs (Intel Xeon).", "rev-vdW-DF2 single point in our DFT code, with a search for lower electronic states, 3 runs (159 to 214 atoms): 37 to 137 s each on 16 vCPUs (AMD EPYC).", "RPBE single point in our DFT code, with a search for lower electronic states, 3 runs (159 to 214 atoms): 23 to 726 s each on 16 vCPUs (AMD EPYC, Intel Xeon, Intel Xeon 6975P-C).", "HSE06-D3(BJ) single point in our DFT code, with a search for lower electronic states, 2 runs (186 to 214 atoms): 27 to 36 s each on one H100.", "ωB97M-V single point in our DFT code, with a search for lower electronic states, 2 runs (186 to 214 atoms): 88 to 91 s each on one H100.", "rev-vdW-DF2 single point of a molecule in our DFT code, with a search for lower electronic states (55 atoms): 189 s on 16 vCPUs (Intel Xeon).", "RPBE single point of a molecule in our DFT code, with a search for lower electronic states (55 atoms): 35 s on 16 vCPUs (AMD EPYC).", "HSE06-D3(BJ) single point of a molecule in our DFT code, with a search for lower electronic states, 2 runs (28 to 55 atoms): 12 to 18 s each on one H100.", "ωB97M-V single point of a molecule in our DFT code, with a search for lower electronic states, 2 runs (28 to 55 atoms): 17 to 47 s each on one H100.", "rev-vdW-DF2 single point of a molecule in our DFT code, with a search for lower electronic states (28 atoms): 96 s on 8 vCPUs (Intel Xeon).", "RPBE single point of a molecule in our DFT code, with a search for lower electronic states (28 atoms): 46 s on 8 vCPUs (Intel Xeon).", "HSE06-D3(BJ) single point in our DFT code, with a search for lower electronic states (159 atoms): 14 s on one H200.", "ωB97M-V single point in our DFT code, with a search for lower electronic states (159 atoms): 23 s on one H200.", "rev-vdW-DF2 single points on 5 structures in our DFT code, with a search for lower electronic states (214 atoms): 672 s on 16 vCPUs (AMD EPYC).", "RPBE single points on 5 structures in our DFT code, with a search for lower electronic states (214 atoms): 459 s on 16 vCPUs (Intel Xeon).", "HSE06-D3(BJ) single points on 5 structures in our DFT code, with a search for lower electronic states (214 atoms): 176 s on one H100.", "ωB97M-V single points on 5 structures in our DFT code, with a search for lower electronic states (214 atoms): 430 s on one H100.", "r²SCAN+rVV10 force constants by finite differences in our DFT code, 8 runs (55 to 214 atoms): 534 to 4,044 s each on 16 vCPUs (AMD EPYC, Intel Xeon).", "r²SCAN+rVV10 force constants by finite differences in our DFT code (28 atoms): 943 s on 8 vCPUs (Intel Xeon)."]}